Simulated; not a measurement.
{"formula": "PdBi3", "space_group": "Im-3", "property": "orbital make-up of the electronic states", "method": {"name": "r²SCAN+rVV10, with Löwdin's projections of the states", "program": "our DFT code", "known_error": "In our tests on 61 crystals, our DFT code and VASP agreed within 0.05 eV on a centre and 1 point on a share nine times in ten, but another choice of orbitals often changes a share by 10 to 60% of itself, and typically moves a centre by 0.1 eV, or by 0.3 for an early metal's d and 0.7 for a metal's p."}, "notes": ["Our DFT code projects the states on free atoms' orbitals, made orthogonal by Löwdin's method, and our own script averages over energy, so counts and shares are approximate.", "A shell's centre is the mean energy of the middle 80% of its filled states, over all its element's atoms, and its marks are the means around their 10% and 90% points. Its count includes its share of the bonds, so a formally empty shell has one too.", "Energies are from the Fermi level, and states are counted down to −12 eV, or −17 for Bi 6s and Bi 6p. A shell may have gaps between its marks, so its centre is a mean and needn't be a level. Weight in a distant band can pull a mark far out, and the centre too.", "Densities of states are of both spins, and are converged to about 5%, except beside narrow peaks and in dips. Those at the Fermi level are averaged over about 0.1 eV, so beside a steep edge they take in its tail.", "The rest of the states lies in shells that aren't named, such as most elements' outer s, or in no orbital, as between the atoms. Most metals' empty p shells aren't projected on, so their neighbours' counts and shares take in part of that weight.", "These states are calculated without spin–orbit coupling, which would split Bi 6p."], "caution": "The crystal's structure or ground state is in some doubt; see the notes after the results.", "values": {"filled_shells": {"Pd 4d": {"electrons_per_atom": 9.3, "centre_eV": -3.61, "lower_mark_eV": -4.7, "upper_mark_eV": -2.3}, "Bi 6s": {"electrons_per_atom": 1.8, "centre_eV": -11.04, "lower_mark_eV": -12.6, "upper_mark_eV": -6.5}, "Bi 6p": {"electrons_per_atom": 3.1, "centre_eV": -2.86, "lower_mark_eV": -6.2, "upper_mark_eV": -0.8}}, "states_at_the_fermi_level_per_eV_per_atom": 0.51, "mean_states_per_eV_per_atom_in_ranges_from_the_fermi_level": {"−1.5 to 0 eV": 0.48, "−0.3 to 0 eV": 0.39, "0 to 0.3 eV": 0.54, "0 to 1.5 eV": 0.43}, "shares_at_the_fermi_level_percent": {"Bi 6p": 69, "Pd 4d": 15, "Bi 6s": 12, "the rest": 4}, "states_at_the_fermi_level_per_eV_per_atom_of_its_element": {"Pd 4d": 0.31, "Bi 6s": 0.078, "Bi 6p": 0.46}}, "structure": {"cell": {"a": 9.83}, "sites": [["Pd", "8c", 0.25, 0.25, 0.25], ["Bi", "24g", 0, 0.1574, 0.3397]], "relaxed_in": "r²SCAN+rVV10", "starting_structure": "a calculated one, made by putting other elements into a structure from the Materials Project or the Crystallography Open Database and relaxing it with the learned potential PET-OMat"}, "ground_state": {"method": "r²SCAN+rVV10", "program": "our DFT code", "energy_above_hull_meV_per_atom": 38, "magnetic_order": "none"}, "notes_on_the_results": {"notes": ["Within 1.5 eV of the Fermi level the density of states, per eV and atom and averaged over about 0.1 eV, is highest (0.67) at the lower end of that range. Within 1.5 eV of the Fermi level it is lowest (0.29) at +0.85 eV.", "The remaining notes are on the crystal's structure and ground state.", "Learned potentials relaxed some other structures of this formula and put them higher, and DFT didn't calculate them, so one may still be lower."]}, "run_times": {"this_property": ["Our DFT code, r²SCAN+rVV10 single point with density of states (16 atoms, 5×5×5 k-mesh, 10×10×10 k-mesh for the density of states): 35 s on 16 vCPUs (AMD EPYC)."]}}